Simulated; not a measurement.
{"formula": "WOI2Br2", "space_group": "C2/m", "property": "band gap", "method": {"name": "HSE06, without phonons or spin–orbit coupling, but for the values that name the coupling", "program": "dft", "known_error": "We have no test on such crystals, and in our tests on other compounds of early transition metals HSE06 was usually wider than the measured gap, mostly an edge of absorption, by 0.4 to 1.0 eV."}, "notes": ["The change that spin–orbit coupling makes to the gap is from HSE06 made self-consistent with it.", "Coordinates of k are in the reciprocal axes of the conventional cell."], "caution": "Some of these results are doubtful; see the notes after them.", "structure": {"cell": {"a": 13.216, "b": 3.774, "c": 9.172, "beta": 132.08}, "sites": [["W", "2a", 0, 0, 0], ["O", "2b", 0, 0.5, 0], ["I", "4i", 0.0702, 0, 0.3519], ["Br", "4i", 0.2432, 0, 0.167]], "relaxed_in": "r²SCAN+rVV10", "starting_structure": "a calculated one, made by putting other elements into a structure from the Materials Project or the Crystallography Open Database and relaxing it with the learned potential PET-OMat"}, "values": {"band_gap_eV": 0.31, "gap_type": "indirect", "valence_top_at": "zone-boundary point k = (1, 0, −0.5)", "conduction_bottom_at": "Γ", "least_direct_gap_eV": 0.42, "least_direct_gap_at": "Γ", "band_gap_with_spin_orbit_eV": 0.14, "gap_type_with_spin_orbit": "indirect, but nearly direct", "least_direct_gap_with_spin_orbit_eV": 0.17}, "ground_state": {"method": "r²SCAN+rVV10", "program": "dft", "energy_above_hull_meV_per_atom": 1, "band_gap_eV": 0.0, "band_gap_with_spin_orbit_eV": 0.0, "magnetic_order": "none"}, "notes_on_the_results": {"notes": ["In so narrow a gap the coupling may have inverted the bands, which this calculation doesn't check.", "The remaining notes are on the crystal's structure and ground state.", "The ground state's bands, in r²SCAN+rVV10, touch or overlap only slightly, and that functional can close a real gap.", "Spin–orbit coupling takes the ground state's density of states at the Fermi level from 0.05 to 0.09 per eV per atom."]}, "run_times": {"this_property": ["HSE06 single point with band energies, 2 runs (6 atoms, 81 k-points): 14 s (bands at 4 k-points) and 14 s (bands at 5 k-points) on 16 vCPUs.", "HSE06 single point (6 atoms, 81 k-points): 9 s on 16 vCPUs (AMD EPYC).", "HSE06+SOC single point with band energies, 2 runs (6 atoms, 81 k-points): 66 s (bands at 2 k-points) and 78 s (bands at 5 k-points) on 16 vCPUs (AMD EPYC).", "Together these used 48 vCPU-minutes."]}}